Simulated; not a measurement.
{"formula": "K3Y2USe6", "space_group": "C2/m", "property": "magnetic ordering temperature, exchange couplings and magnons", "method": {"name": "r²SCAN+rVV10 fit to collinear orders' energies, with a classical Monte Carlo", "program": "The DFT code and UppASD 6.0.2", "known_error": "Our tests had too few crystals with such spins to give its error."}, "notes": ["These values belong to the calculated collinear order, which may well not be the real one, and another order would have others.", "The couplings are from the energies of collinear orders, with the relaxed crystal held. 10 runs were made, in cells of up to 24 atoms. The k-meshes have 30 to 32 points.", "The Curie–Weiss temperature is much rougher than an ordering temperature, and can have the wrong sign where couplings compete.", "With the same couplings, quantum spins S would have mean-field and Curie–Weiss temperatures (S + 1)/S times as large as these classical ones.", "The remaining notes are on the crystal's structure and ground state.", "A partly filled 5f shell has several states in r²SCAN, and a calculation can end in one that is up to 0.1 eV per atom above the lowest, with another gap and another ranking of the magnetic orders.", "The ground state's moments on uranium are the spins alone, without the orbital moments that spin–orbit coupling brings. The real moments on uranium, and their order, may be quite different, or they may vanish.", "r²SCAN puts the filled 5f levels of uranium too high and the empty ones too low, so the real gap may be much wider than r²SCAN's.", "The ground state's two gaps alone don't show whether spin–orbit coupling has inverted the bands.", "With spin–orbit coupling a gap in r²SCAN+rVV10 is usually too narrow, unless the bands are inverted, so it needn't be nearer the real one than the gap without.", "r²SCAN+rVV10 can choose the wrong magnetic order, or give one to a crystal that really has none."], "caution": "Some of these results are doubtful; see the notes after them.", "values": {"curie_temperature_K": null}, "structure": {"cell": {"a": 7.319, "b": 12.677, "c": 7.945, "beta": 107.89}, "sites": [["K", "2a", 0, 0, 0], ["K", "4g", 0, 0.3346, 0], ["Y", "4h", 0, 0.1668, 0.5], ["U", "2d", 0, 0.5, 0.5], ["Se", "4i", 0.2294, 0, 0.7097], ["Se", "8j", 0.2403, 0.3298, 0.71]], "relaxed_in": "r²SCAN+rVV10", "starting_structure": "a calculated one from the Alexandria database"}, "ground_state": {"method": "r²SCAN+rVV10", "program": "dft", "energy_above_hull_meV_per_atom": 4, "magnetic_order": "ferromagnetic", "kind_of_order_is_decided_in_this_method": false}, "notes_on_the_results": {"notes": ["Those differ slightly, which adds to the error of any difference between the runs, and can by itself fail a check.", "Because of the f moments of U, none of the figures below is given as a value.", "They are fitted to E = −Σ J e·e over pairs of unit vectors, so a positive J favours parallel spins. There are 4 couplings, out to 9.0 Å, which take in those of longer bonds. Of the couplings, 1 is too small to tell from none, and taken as none. The fit misses the energies by 0.03 meV per spin, where those energies span 3.1 meV per spin. The spins are U 3.0 μB, by the orders' net moments. Spin–orbit coupling is left out, and the functional describes the f moments of U badly, so what follows may be far from the truth. One of the orders lies 2.3 meV per spin below the calculated order.", "The chief couplings in meV, each with the first atom's number of such neighbours: U–U +0.92 (2 at 7.32 Å), −0.58 (4 at 7.32 Å), +0.04 (2 at 9.00 Å).", "All of one atom's couplings add up to: U −0.38 meV.", "Cooled in UppASD, the model ends in another collinear order, 2.3 meV per spin below this order. In that state the U–U pairs at 7.32 Å that are parallel in this order have a mean cosine of −0.33.", "In a classical Monte Carlo (UppASD) the cooled state orders at 9.7 K, against 16 K in mean field. That state isn't the collinear order that was calculated. The Curie–Weiss temperature is −1.5 K for these classical spins.", "The remaining notes are on the crystal's structure and ground state.", "The magnetic order is undecided, since the lowest states are too close to rank with confidence.", "The gap depends on the order: in r²SCAN+rVV10 and on the same k-points, another state, with opposed spins and no net moment, has a gap that is 0.10 eV wider."]}, "run_times": {"this_property": ["r²SCAN+rVV10 single point, 6 runs (24 atoms, spin-polarised): from 2.1 min (30 k-points) to 11 min (32 k-points) on 16 vCPUs, summing to 40 min.", "r²SCAN+rVV10 single point, 4 runs (24 atoms, 32 k-points, spin-polarised): 57 s to 2.0 min each on 16 vCPUs (Intel Xeon), summing to 5.3 min.", "UppASD, classical Heisenberg Monte Carlo temperature scan with the model's ground state (1 spin and 4 couplings per cell, supercells of some thousands of spins): 20 s on 16 vCPUs (Intel Xeon).", "Together these used 12 vCPU-hours."]}}